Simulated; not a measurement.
{"material": "amorphous SiO₂/largely crystalline HfO₂ with an oxide layer of 75% In and 25% Ge", "family": "dipole layers between amorphous silica and largely crystalline hafnia", "design": {"dopant": "Ge", "codopant": "In", "share": 75}, "added_cations_1e14_per_cm2": {"Ge": 1.81, "In": 5.44}, "method": "Learned potentials made this structure. NEP89 quenched the two films, and PET-MAD relaxed them, and then, with every mass set to 25 u, melted the middle of the stack at 5000 K, held it at 3200 K for 4.5 ps, cooled it to 1400 K in 9 ps and then to 100 K, and relaxed it. r²SCAN at 500 eV (PAW, Γ point, dipole correction) then relaxed it for up to 12 steps, towards 0.12 eV/Å. Atoms tagged 0 stayed where the potentials put them, and those tagged 2 moved as one body. The undoped stacks' and crystalline oxides' values were calculated beforehand in the DFT code, with the same PAW files. A threshold shift is the vacuum step of a blank, which is the same stack with a layer of HfO₂, less this stack's.", "check_against_measurements": "This method missed its check: for six elements, differences between mean shifts were 0.32 V off, where 0.25 was allowed and predicting no change gives 0.44. That supports a large change's direction, and not its size. The other quantities are unchecked. No measured shift was compared for Ge. No measured shift was compared for In.", "limits": "There is no silicon channel, gate metal or fixed charge, and the layer was put at the interface by hand. The potentials have no explicit long-range electrostatics. PET-MAD's energies favour large dipoles more than r²SCAN's do, so it probably exaggerates differences between layers. The slab's free faces can set its gap. The melt's height is fixed by an assumed volume for each oxide, which the added thickness mostly repeats.", "note": "This is one small glass. Its step scatters from glass to glass by 0.6 to 1.2 V, depending on the layer, so only the mean of many is a prediction. A state's shares are as the DFT code divides it among the atoms, and another division would give other shares.", "zero_of_the_shifts": "The blank only adds HfO₂ to HfO₂, which should shift nothing, yet its vacuum step lies 0.26 ± 0.05 V from that of the stack with no layer, for an unknown cause. So the zero of these shifts is unsure by about that much, and those from the blank were mostly more negative than the measured ones. This layer's mean shift is negative from the blank and positive from the stack with no layer, so the calculation doesn't show which way it moves a threshold.", "threshold_shift_of_all_cells_V": {"mean": -0.143, "standard_error": 0.076, "cells": 127, "mean_from_the_stack_with_no_layer": 0.118}, "r2SCAN": {"vacuum_step_hafnia_less_silica_eV": -1.357, "slab_gap_eV": 3.249, "highest_filled_state_shares": {"O": 0.95, "Si": 0.01, "Hf": 0.02, "In": 0.01, "Ge": 0.0}, "lowest_empty_state_shares": {"O": 0.54, "Si": 0.03, "Hf": 0.04, "In": 0.35, "Ge": 0.03}, "threshold_shift_V": -0.548, "largest_force_left_eV_per_angstrom": 0.085, "dopants": {"Ge": {"effective_coordination_number": 3.99, "oxygen_bond_angstrom": 1.771, "share_of_its_oxygens_on_Si": 0.14, "share_of_its_oxygens_on_Hf": 0.57}, "In": {"effective_coordination_number": 3.97, "oxygen_bond_angstrom": 2.078, "share_of_its_oxygens_on_Si": 0.52, "share_of_its_oxygens_on_Hf": 0.43}}, "Si_O_Si_bridges": 42, "oxygens_on_one_Si": 13, "O_O_bonds": 0}, "structure_from_the_learned_potentials": {"cell_angstrom": [10.5, 10.5, 29.0], "elements": "O O O O O Si O Si O O O O Si O Si O Si O Si O O O O Si O Si Si Si O Si O O O Si O Si Si O Si Si O O Si O O Si O Si O O O O O O O Si Si O O O O Si O O O O O O Si O O Si O Hf O O O O Hf Hf O O Hf O O Hf O O Hf O Hf O O O O O Hf O Hf O O O O O O O Hf O O O Hf Hf Hf O O Hf O Hf Hf O O O Hf Hf Hf O O O O O O Hf Hf Hf O O Hf O O O O O O Hf O O O In O O In O O O In In Ge O In O O Ge O O In", "tags": "000101110101011001100000000101101110000000101101110011000101111110111101122221211211221121212222121122221221211221121212221111222112111211111212111111111111111111111", "positions_angstrom": [[1.98, 3.914, 7.896], [7.871, 2.614, 8.013], [5.545, 5.747, 6.517], [6.932, 6.862, 11.303], [4.013, 0.08, 5.937], [0.877, 4.373, 16.376], [3.301, 3.217, 10.369], [0.98, 3.288, 13.582], [9.98, 6.447, 5.136], [1.703, 1.151, 10.495], [4.756, 4.007, 8.285], [7.105, 0.838, 11.732], [0.583, 4.335, 8.625], [6.414, 9.384, 10.167], [5.493, 6.349, 11.813], [0.914, 9.46, 8.875], [7.845, 2.907, 6.398], [0.011, 1.908, 18.622], [2.103, 10.427, 9.505], [8.814, 4.104, 5.877], [8.344, 1.584, 5.563], [6.611, 7.559, 8.195], [1.002, 4.284, 5.482], [5.262, 9.753, 6.553], [1.362, 9.98, 6.361], [8.335, 0.04, 6.085], [10.143, 5.045, 5.976], [0.331, 5.625, 11.585], [5.351, 8.254, 5.93], [6.044, 4.177, 13.935], [0.665, 5.075, 10.059], [2.798, 0.661, 8.189], [9.473, 6.507, 11.655], [7.725, 10.205, 10.722], [8.794, 10.175, 20.061], [9.176, 7.733, 5.774], [5.084, 4.227, 6.716], [10.095, 8.07, 7.071], [2.203, 3.553, 6.307], [0.196, 9.522, 7.426], [6.27, 3.27, 6.148], [4.989, 9.603, 8.14], [6.987, 2.441, 11.443], [9.394, 0.018, 7.34], [8.636, 0.637, 9.696], [4.713, 3.844, 9.901], [2.123, 1.965, 6.002], [2.816, 2.012, 11.353], [8.562, 9.012, 11.456], [4.861, 5.235, 10.78], [6.756, 10.362, 6.425], [8.835, 9.25, 5.156], [4.457, 7.592, 12.062], [9.851, 9.844, 15.035], [10.26, 2.956, 8.798], [2.582, 0.539, 6.59], [6.294, 7.138, 6.647], [4.43, 7.406, 9.358], [7.734, 7.048, 5.966], [5.635, 5.606, 13.258], [8.355, 2.958, 10.688], [8.251, 7.502, 12.066], [1.593, 6.591, 11.888], [9.907, 4.258, 15.751], [2.87, 9.39, 10.527], [10.331, 5.324, 7.578], [5.859, 2.81, 10.35], [2.12, 2.654, 12.647], [8.838, 2.254, 9.283], [1.618, 3.292, 17.354], [3.7, 4.014, 5.899], [5.604, 8.462, 9.085], [8.681, 2.38, 20.167], [1.827, 7.406, 22.337], [5.324, 0.723, 23.864], [0.076, 1.036, 22.038], [5.324, 3.53, 23.802], [1.892, 4.968, 19.878], [8.828, 2.156, 22.332], [5.361, 1.089, 18.601], [9.818, 9.791, 17.814], [1.824, 0.723, 23.86], [3.665, 3.815, 19.705], [8.952, 1.578, 16.393], [5.328, 8.783, 23.81], [5.328, 7.407, 22.341], [3.558, 7.657, 18.213], [1.713, 10.211, 19.454], [3.578, 10.072, 23.436], [1.884, 7.738, 20.218], [0.078, 10.074, 23.434], [7.058, 2.407, 18.102], [3.576, 1.038, 22.044], [8.827, 5.971, 23.862], [5.322, 5.97, 23.864], [7.081, 8.815, 21.859], [1.989, 1.454, 18.185], [0.076, 6.29, 22.042], [8.696, 0.999, 18.505], [5.274, 7.696, 20.154], [1.825, 5.97, 23.857], [3.576, 6.29, 22.042], [1.823, 3.53, 23.797], [7.076, 6.291, 22.049], [3.836, 2.412, 18.226], [3.57, 3.56, 21.847], [0.074, 4.819, 23.426], [5.186, 10.206, 20.014], [0.076, 8.81, 21.856], [8.911, 4.908, 19.994], [0.17, 3.685, 19.678], [3.573, 4.82, 23.428], [5.325, 2.156, 22.335], [3.972, 9.421, 14.41], [5.466, 4.965, 19.825], [7.078, 10.073, 23.44], [5.39, 6.406, 16.29], [1.825, 2.155, 22.328], [7.029, 8.984, 19.76], [1.83, 8.781, 23.806], [8.825, 3.532, 23.801], [0.072, 3.561, 21.843], [1.853, 6.393, 18.447], [5.316, 6.465, 18.401], [0.03, 9.054, 19.751], [6.954, 10.346, 18.194], [7.075, 3.564, 21.849], [7.077, 1.041, 22.05], [8.828, 8.782, 23.814], [3.693, 10.422, 17.808], [4.048, 1.095, 11.831], [7.075, 4.821, 23.433], [7.174, 3.797, 19.721], [3.476, 9.056, 19.688], [8.77, 7.659, 20.207], [8.831, 0.724, 23.861], [8.87, 6.39, 18.552], [1.977, 2.455, 20.128], [5.419, 2.415, 20.193], [7.428, 4.989, 17.893], [7.075, 7.529, 18.333], [3.585, 8.814, 21.854], [0.121, 7.484, 18.492], [8.828, 7.409, 22.342], [8.955, 7.335, 16.447], [1.4, 0.78, 16.261], [0.216, 4.414, 12.673], [4.003, 9.678, 12.43], [4.807, 3.629, 14.798], [10.496, 2.037, 14.026], [2.807, 9.599, 15.983], [7.266, 4.61, 14.934], [7.931, 7.592, 13.632], [3.727, 5.109, 18.048], [8.146, 3.548, 16.459], [2.893, 7.274, 10.587], [10.32, 0.998, 15.417], [6.659, 3.159, 12.847], [7.225, 6.739, 15.317], [1.295, 8.301, 16.356], [0.026, 5.044, 18.067], [10.098, 8.713, 16.4], [1.835, 5.751, 16.44], [1.726, 3.909, 14.895], [3.717, 4.922, 15.902]]}, "structure_after_r2SCAN": {"cell_angstrom": [10.5, 10.5, 29.0], "elements": "O O O O O Si O Si O O O O Si O Si O Si O Si O O O O Si O Si Si Si O Si O O O Si O Si Si O Si Si O O Si O O Si O Si O O O O O O O Si Si O O O O Si O O O O O O Si O O Si O Hf O O O O Hf Hf O O Hf O O Hf O O Hf O Hf O O O O O Hf O Hf O O O O O O O Hf O O O Hf Hf Hf O O Hf O Hf Hf O O O Hf Hf Hf O O O O O O Hf Hf Hf O O Hf O O O O O O Hf O O O In O O In O O O In In Ge O In O O Ge O O In", "tags": "000101110101011001100000000101101110000000101101110011000101111110111101122221211211221121212222121122221221211221121212221111222112111211111212111111111111111111111", "positions_angstrom": [[1.98, 3.914, 7.896], [7.871, 2.614, 8.013], [5.545, 5.747, 6.517], [6.97, 6.804, 11.221], [4.013, 0.08, 5.937], [1.202, 4.696, 16.15], [3.307, 3.215, 10.258], [1.176, 3.449, 13.458], [9.98, 6.447, 5.136], [1.709, 1.142, 10.498], [4.756, 4.007, 8.285], [7.088, 0.816, 11.705], [0.583, 4.335, 8.625], [6.277, 9.373, 10.244], [5.527, 6.33, 11.756], [0.914, 9.46, 8.875], [7.845, 2.907, 6.398], [0.393, 2.244, 18.376], [2.114, 10.426, 9.498], [8.814, 4.104, 5.877], [8.344, 1.584, 5.563], [6.611, 7.559, 8.195], [1.002, 4.284, 5.482], [5.262, 9.753, 6.553], [1.362, 9.98, 6.361], [8.335, 0.04, 6.085], [10.143, 5.045, 5.976], [0.389, 5.7, 11.511], [5.351, 8.254, 5.93], [6.267, 4.246, 13.896], [0.746, 5.135, 10.008], [2.798, 0.661, 8.189], [9.509, 6.529, 11.526], [7.674, 10.204, 10.651], [9.189, 10.533, 19.831], [9.176, 7.733, 5.774], [5.084, 4.227, 6.716], [10.095, 8.07, 7.071], [2.203, 3.553, 6.307], [0.196, 9.522, 7.426], [6.27, 3.27, 6.148], [4.989, 9.603, 8.14], [7.023, 2.434, 11.432], [9.394, 0.018, 7.34], [8.554, 0.639, 9.625], [4.728, 3.852, 9.884], [2.123, 1.965, 6.002], [2.876, 2.019, 11.264], [8.57, 8.995, 11.235], [4.846, 5.25, 10.735], [6.756, 10.362, 6.425], [8.835, 9.25, 5.156], [4.532, 7.601, 11.989], [10.24, 10.019, 14.834], [10.26, 2.956, 8.798], [2.582, 0.539, 6.59], [6.294, 7.138, 6.647], [4.392, 7.369, 9.27], [7.734, 7.048, 5.966], [5.636, 5.571, 13.187], [8.402, 2.926, 10.692], [8.29, 7.515, 11.912], [1.612, 6.681, 11.872], [10.229, 4.569, 15.526], [2.96, 9.414, 10.465], [10.331, 5.324, 7.578], [5.903, 2.865, 10.362], [2.299, 2.748, 12.559], [8.838, 2.253, 9.266], [1.986, 3.645, 17.139], [3.7, 4.014, 5.899], [5.563, 8.435, 9.068], [9.052, 2.746, 19.902], [2.214, 7.795, 22.065], [5.711, 1.112, 23.593], [0.463, 1.425, 21.766], [5.71, 3.919, 23.531], [2.24, 5.347, 19.614], [9.214, 2.545, 22.06], [5.737, 1.452, 18.333], [10.194, 10.102, 17.579], [2.211, 1.112, 23.588], [4.022, 4.178, 19.451], [9.29, 1.812, 16.198], [5.715, 9.172, 23.539], [5.714, 7.796, 22.07], [3.946, 8.04, 17.938], [2.095, 10.578, 19.208], [3.964, 10.46, 23.164], [2.273, 8.11, 19.938], [0.465, 10.462, 23.162], [7.43, 2.754, 17.846], [3.963, 1.426, 21.773], [9.214, 6.359, 23.59], [5.708, 6.358, 23.593], [7.467, 9.204, 21.588], [2.368, 1.797, 17.922], [0.463, 6.678, 21.771], [9.076, 1.34, 18.284], [5.654, 8.073, 19.888], [2.212, 6.358, 23.586], [3.963, 6.679, 21.77], [2.21, 3.919, 23.526], [7.462, 6.68, 21.778], [4.203, 2.776, 17.984], [3.956, 3.948, 21.576], [0.46, 5.208, 23.155], [5.568, 10.583, 19.754], [0.463, 9.199, 21.585], [9.279, 5.266, 19.738], [0.563, 4.042, 19.403], [3.959, 5.209, 23.157], [5.712, 2.544, 22.064], [4.398, 9.703, 14.206], [5.853, 5.333, 19.554], [7.464, 10.462, 23.169], [5.699, 6.664, 16.071], [2.212, 2.544, 22.057], [7.414, 9.339, 19.49], [2.216, 9.17, 23.534], [9.212, 3.92, 23.529], [0.458, 3.95, 21.572], [2.231, 6.77, 18.16], [5.671, 6.827, 18.158], [0.417, 9.411, 19.495], [7.34, 10.695, 17.959], [7.461, 3.953, 21.578], [7.463, 1.43, 21.779], [9.215, 9.171, 23.542], [4.078, 10.778, 17.559], [4.15, 1.143, 11.661], [7.461, 5.209, 23.162], [7.547, 4.157, 19.455], [3.863, 9.435, 19.426], [9.138, 8.024, 19.935], [9.218, 1.113, 23.59], [9.241, 6.722, 18.3], [2.353, 2.827, 19.87], [5.804, 2.785, 19.924], [7.824, 5.326, 17.594], [7.44, 7.877, 18.05], [3.972, 9.202, 21.583], [0.478, 7.821, 18.25], [9.214, 7.798, 22.07], [9.375, 7.575, 16.218], [1.757, 1.057, 16.045], [0.305, 4.48, 12.56], [4.368, 9.737, 12.206], [5.181, 3.694, 14.945], [10.68, 2.224, 13.886], [3.233, 9.891, 15.77], [7.578, 4.818, 14.681], [8.001, 7.738, 13.462], [4.059, 5.492, 17.843], [8.504, 3.794, 16.206], [2.911, 7.318, 10.566], [10.643, 1.173, 15.253], [6.788, 3.138, 12.855], [7.58, 6.919, 15.235], [1.737, 8.599, 16.243], [0.401, 5.386, 17.79], [10.52, 8.945, 16.228], [2.195, 6.055, 16.157], [2.0, 4.145, 14.678], [4.052, 5.178, 15.719]]}, "run_times": ["melt and quench of 2 cells with the learned potential PET-MAD, 64 runs (165 atoms): 2,403 to 6,592 s each on 4 vCPUs (AMD EPYC, Intel Xeon).", "r²SCAN relaxation, 128 runs (165 atoms): 144 to 1,420 s each on 16 vCPUs (AMD EPYC, Intel Xeon).", "HSE06 single point, 4 runs (165 atoms): 436 to 690 s each on 16 vCPUs (AMD EPYC, Intel Xeon)."]}